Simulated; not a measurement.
{"formula": "HfTiNb2C4", "space_group": "P2/m", "property": "plasma frequency and Fermi velocity", "method": {"name": "r²SCAN", "program": "The DFT code and BoltzTraP2 26.3.1", "known_error": "In our tests on 28 metals, its plasma frequencies missed the measured ones by 13% in the median and were mostly too high, most of all in the magnets Fe and FeSn, at 1.7 and 2.6 times the measured."}, "notes": ["BoltzTraP2 interpolated the bands from 4422 irreducible k-points. The sums over the Fermi surface are at 300 K, without spin–orbit coupling. The plasma frequency is Drude's, unscreened. All electrons are taken to have one mean free path λ, which isn't calculated. Correlations that make electrons heavier are left out."], "structure": {"cell": {"a": 5.485, "b": 3.173, "c": 5.499, "beta": 109.35}, "sites": [["Hf", "1a", 0, 0, 0], ["Ti", "1e", 0.5, 0.5, 0], ["Nb", "1f", 0, 0.5, 0.5], ["Nb", "1g", 0.5, 0, 0.5], ["C", "2m", 0.2554, 0, 0.7504], ["C", "2n", 0.2563, 0.5, 0.2533]], "relaxed_in": "r²SCAN", "starting_structure": "a calculated one from the Alexandria database"}, "values": {"plasma_frequency_eV": 5.59, "rms_fermi_velocity_1e5_m_per_s": 6.66, "resistivity_times_mean_free_path_1e-16_ohm_m2": 10.8, "lowest_plasma_frequency_eV": 5.47, "highest_plasma_frequency_eV": 5.67, "resistivity_times_mean_free_path_along_best_axis_1e-16_ohm_m2": 10.5, "resistivity_times_mean_free_path_along_worst_axis_1e-16_ohm_m2": 11.3}, "ground_state": {"method": "r²SCAN", "program": "dft", "energy_above_hull_meV_per_atom": 20, "magnetic_order": "none"}, "notes_on_the_results": {"notes": ["The plasma frequency is 5.67 eV at 6° from the normal to the ab plane, 5.64 at 6° from a and 5.47 along b, with a root mean square of 5.59. On their own k-mesh, these sums have 0.30 states per eV and atom at the Fermi level.", "The resistivity times λ is 10.5 × 10⁻¹⁶ Ω m² at 9° from the normal to the ab plane, 10.7 at 9° from a and 11.3 along b, with a harmonic mean of 10.8."]}, "run_times": {"this_property": ["r²SCAN single point with band energies, 8 runs (8 atoms, 432 k-points): from 8 s (bands at 241 k-points) to 21 s (bands at 2,211 k-points) on 16 vCPUs (AMD EPYC), summing to 1.8 min.", "BoltzTraP2, band interpolation and Boltzmann transport, 3 runs (8 atoms, 6 bands): from 8 s (666 irreducible k-points) to 13 s (1,664 irreducible k-points) on 4 vCPUs (AMD EPYC), summing to 30 s.", "BoltzTraP2, band interpolation and Boltzmann transport (8 atoms, 6 bands, 4,422 irreducible k-points): 49 s on 32 vCPUs (AMD EPYC).", "Together these used 56 vCPU-minutes."]}}